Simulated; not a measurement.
{"formula": "Y3Au4Si4", "space_group": "Immm", "property": "plasma frequency and Fermi velocity", "method": {"name": "r²SCAN", "program": "The DFT code and BoltzTraP2 26.3.1", "known_error": "In our tests on 28 metals, its plasma frequencies missed the measured ones by 13% in the median and were mostly too high, most of all in the magnets Fe and FeSn, at 1.7 and 2.6 times the measured."}, "notes": ["BoltzTraP2 interpolated the bands from 1149 irreducible k-points. The sums over the Fermi surface are at 300 K, without spin–orbit coupling. The plasma frequency is Drude's, unscreened. All electrons are taken to have one mean free path λ, which isn't calculated. Correlations that make electrons heavier are left out."], "values": {"plasma_frequency_eV": 3.54, "rms_fermi_velocity_1e5_m_per_s": 5.47, "resistivity_times_mean_free_path_1e-16_ohm_m2": 23.0, "lowest_plasma_frequency_eV": 2.1, "highest_plasma_frequency_eV": 4.18, "resistivity_times_mean_free_path_along_best_axis_1e-16_ohm_m2": 17.2, "resistivity_times_mean_free_path_along_worst_axis_1e-16_ohm_m2": 58.2}, "structure": {"cell": {"a": 4.135, "b": 4.212, "c": 24.839}, "sites": [["Y", "2a", 0, 0, 0], ["Y", "4j", 0.5, 0, 0.3529], ["Au", "4i", 0, 0, 0.2523], ["Au", "4j", 0.5, 0, 0.094], ["Si", "4i", 0, 0, 0.4529], ["Si", "4j", 0.5, 0, 0.1903]], "relaxed_in": "r²SCAN", "starting_structure": "a calculated one from the Open Quantum Materials Database"}, "ground_state": {"method": "r²SCAN", "program": "dft", "energy_above_hull_meV_per_atom": 0, "magnetic_order": "none"}, "notes_on_the_results": {"notes": ["The plasma frequency is 4.18 eV along b, 3.97 along a and 2.10 along c, with a root mean square of 3.54. On their own k-mesh, these sums have 0.32 states per eV and atom at the Fermi level.", "The resistivity times λ is 17.2 × 10⁻¹⁶ Ω m² along b, 18.1 along a and 58.2 along c, with a harmonic mean of 23.0."]}, "run_times": {"this_property": ["r²SCAN single point with band energies, 7 runs (11 atoms, 200 k-points): from 10 s (bands at 82 k-points) to 35 s (bands at 1,149 k-points) on 16 vCPUs (AMD EPYC), summing to 2.4 min.", "BoltzTraP2, band interpolation and Boltzmann transport, 4 runs (11 atoms, 6 bands): from 7 s (82 irreducible k-points) to 15 s (1,149 irreducible k-points) on 4 vCPUs (AMD EPYC), summing to 38 s.", "Together these used 41 vCPU-minutes."]}}